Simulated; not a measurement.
{"title": "GaCH₃(g) + H* → GaH(CH₃)*, at a surface In atom on H-covered InN(0001)", "sort": "insertion in a surface bond", "process": "epitaxy on InN from the vapour, or its doping, pretreatment or contamination", "equation": "GaCH₃(g) + H* → GaH(CH₃)*", "surface": "H-covered InN(0001): the face that ends in In. Three top atoms in four bear H. The site is a surface In atom. In the equation, * marks a group on the surface.", "molecules": ["monomethylgallium"], "series": [{"series": "insertion in a surface bond, as the crystal changes (reaction: GaCH₃(g) + H* → GaH(CH₃)*; face: (0001); cover of the other sites: H)", "what_changes": "the crystal", "here": "InN, at a surface In atom, with one top atom in four uncovered"}, {"series": "insertion in a surface bond, as the reaction changes (crystal: InN; face: (0001); cover of the other sites: H; at a surface In atom, with one top atom in four uncovered)", "what_changes": "the reaction", "here": "GaCH₃(g) + H* → GaH(CH₃)*"}, {"series": "insertion in a surface bond, as the face changes (reaction: GaCH₃(g) + H* → GaH(CH₃)*; crystal: InN; cover of the other sites: H)", "what_changes": "the face", "here": "(0001), at a surface In atom, with one top atom in four uncovered"}], "method": {"slab": "The slab has 8 atomic layers, and was built at the bulk's r²SCAN+rVV10 lattice constants. Its lowest two layers are held, as is the underside's ending of H on three dangling bonds in four and BF₃ on the fourth. The top's reconstruction and cover were chosen, and weren't tested against others. For this record DFT relaxed all but the 45 held atoms of the slab's 126 (In₄₈B₃N₄₈H₁₈F₉), in a periodic cell of 12.25 by 12.25 Å at 120° (1.30 nm²) that is 30 Å high.", "dft": "Plane-wave PAW DFT in our DFT code, with a cutoff of 570 eV (around which the plane waves fade out), a 2×2 mesh of k-points shifted from Γ by 0.5 and 0.5 of a step, Gaussian smearing of 0.02 eV and a dipole correction. Each gas is one molecule in a box, at the same cutoff. Structures were converged on r²SCAN+rVV10's own forces, to 0.03 eV/Å unless a doubt says otherwise, by our optimiser, in which a learned potential only chooses the next point. Each energy is then a single point with a search for lower electronic states, magnetic ones included. The values in HSE06-D3(BJ), rev-vdW-DF2 and RPBE are such single points on r²SCAN+rVV10's structures, and not those methods' own minima or saddles. RPBE has no dispersion term, so can put a state that dispersion binds, as it does a large adsorbed molecule, far too high.", "search": "Paths were searched with the potential PET-MAD (PET-MAD-S 1.6, learned from r²SCAN without spin), with D3(BJ) added. From 1 choice of reacting atoms it relaxed 112 poses with the bonds half made, tried to climb from 18 of them to saddles, and drove the bonds from 10 other starts, and found 10 paths, repeats included. 2 of the lowest paths were then tried in DFT. The record gives one that runs downhill from the gas if there is one, and otherwise the lowest, preferring those without side reactions. Each saddle has a negative curvature in DFT, and was followed down on both sides. A lower path, or another reaction altogether, may exist. Any barrier between the gas and the path's start wasn't searched for in DFT.", "zero_point_terms": "They are harmonic, from the vibrations of 10 atoms at and around the reacting bonds, with all the others held. Each is for r²SCAN+rVV10's own states, and needn't suit a method whose value is between others.", "warnings": "The optimiser's points go through the program's interface for dynamics, which can warn of a trajectory's energy whenever the search jumps to an unrelated structure. A real change of electronic state at a given structure shows against its single point, and is then listed as a doubt."}, "known_errors": ["This sort of step hasn't been checked against measurements. Where 17 of our saddles' energies from the gas were set against experiments, mostly for small molecules on silicon and metals, r²SCAN+rVV10 was off by 0.38 eV on average (70% of their mean size), and too low in 16. On the same structures the error was 0.30 eV (55%) in rev-vdW-DF2, 0.28 eV (51%) in RPBE.", "In 94 random steps of this kind, a second search with two to four times the tries found a path more than 0.1 eV lower, or one with no barrier, in 6, where barriers averaged 1.0 eV. Six slower ones hadn't ended, and neither search can find a mechanism that wasn't among its routes.", "On our structures, mostly of non-metals, VASP's single points repeated 133 of r²SCAN+rVV10's barriers to 0.008 eV on average (1% of their mean size), and 159 reaction energies to 0.012 eV (1%). A finer k-mesh moved such values by under 0.01 eV on average (under 1%), and by 0.17 eV at most.", "Energies are electronic ones, extrapolated to no smearing, with no zero-point, thermal or entropy terms and no spin–orbit coupling. They hold for this slab and coverage, and the slab's size wasn't varied for this case."], "reacting_bonds": {"site_and_mechanism": "the Ga atom enters the In–H bond", "bonds_to_form": ["Ga127–In6", "Ga127–H125"], "bonds_to_break": ["In6–H125"]}, "outcome": "One saddle was found on the path.", "values": [{"quantity": "barrier", "definition": "The energy of the saddle less that of the path's start.", "eV": {"r²SCAN+rVV10": 0.96, "HSE06-D3(BJ)": 1.0, "rev-vdW-DF2": 0.87, "RPBE": 0.87}, "agreement": "The slab's 3 methods with dispersion span 0.13 eV, or 14% of r²SCAN+rVV10's value.", "zero_point_term_to_add_eV": {"r²SCAN+rVV10": -0.02}}, {"quantity": "saddle's energy from the gas", "definition": "The energy of the saddle less that of the reactants apart. It's negative where the saddle lies below the gas's level.", "eV": {"r²SCAN+rVV10": -1.64, "HSE06-D3(BJ)": -1.56, "rev-vdW-DF2": -1.29, "RPBE": -0.79}, "agreement": "The slab's 3 methods with dispersion agree on the sign, and span 0.35 eV, or 21% of r²SCAN+rVV10's value. RPBE, without dispersion, has the same sign as r²SCAN+rVV10.", "zero_point_term_to_add_eV": {"r²SCAN+rVV10": 0.1}}, {"quantity": "reverse barrier", "definition": "The energy of the saddle less that of the path's end.", "eV": {"r²SCAN+rVV10": 0.45, "HSE06-D3(BJ)": 0.48, "rev-vdW-DF2": 0.34, "RPBE": 0.19}, "agreement": "The slab's 3 methods with dispersion span 0.14 eV, or 31% of r²SCAN+rVV10's value.", "zero_point_term_to_add_eV": {"r²SCAN+rVV10": 0.0}}, {"quantity": "adsorption energy", "definition": "The energy of the path's start less that of the reactants apart. It's negative where the gas binds, before it reacts. Only places near the reacting sites were searched.", "eV": {"r²SCAN+rVV10": -2.6, "HSE06-D3(BJ)": -2.56, "rev-vdW-DF2": -2.15, "RPBE": -1.66}, "agreement": "The slab's 3 methods with dispersion agree on the sign, and span 0.45 eV, or 17% of r²SCAN+rVV10's value. RPBE, without dispersion, has the same sign as r²SCAN+rVV10.", "zero_point_term_to_add_eV": {"r²SCAN+rVV10": 0.12}}, {"quantity": "reaction energy", "definition": "The energy of the path's end less that of the reactants apart. It's negative where the step releases energy. The product is the minimum in which this path ends, and may not be the lowest.", "eV": {"r²SCAN+rVV10": -2.08, "HSE06-D3(BJ)": -2.03, "rev-vdW-DF2": -1.62, "RPBE": -0.98}, "agreement": "The slab's 3 methods with dispersion agree on the sign, and span 0.46 eV, or 22% of r²SCAN+rVV10's value. RPBE, without dispersion, has the same sign as r²SCAN+rVV10.", "zero_point_term_to_add_eV": {"r²SCAN+rVV10": 0.1}}], "rate_constants": {"about": "log₁₀ of rates in s⁻¹ over one saddle at one site, by harmonic transition-state theory. Each takes its method's energies, and r²SCAN+rVV10's quantum vibrations of the atoms that the zero-point terms cover, with those under 50 cm⁻¹ raised to that. The spread is that of the methods with dispersion. It isn't the whole error, since tunnelling, other paths, anharmonic motion and the other atoms' entropy are left out. None is given where a barrier is too low for the theory, or from a molecule that the method binds by under 3kT. They haven't been checked against measurements, and aren't rates of growth or etching.", "tables": [{"of": "From the path's start over the saddle. The molecule can desorb instead, so this doesn't rank gases by how readily they react.", "rates": [{"celsius": 400, "log10_per_second": {"r²SCAN+rVV10": 5.7, "HSE06-D3(BJ)": 5.4, "rev-vdW-DF2": 6.4, "RPBE": 6.4}, "spread_in_decades": 1.0}, {"celsius": 550, "log10_per_second": {"r²SCAN+rVV10": 7.0, "HSE06-D3(BJ)": 6.8, "rev-vdW-DF2": 7.6, "RPBE": 7.6}, "spread_in_decades": 0.8}, {"celsius": 700, "log10_per_second": {"r²SCAN+rVV10": 7.9, "HSE06-D3(BJ)": 7.7, "rev-vdW-DF2": 8.4, "RPBE": 8.4}, "spread_in_decades": 0.7}]}, {"of": "Backwards from the path's end over the saddle.", "rates": [{"celsius": 400, "log10_per_second": {"r²SCAN+rVV10": 9.6, "HSE06-D3(BJ)": 9.4, "rev-vdW-DF2": 10.4, "RPBE": 11.5}, "spread_in_decades": 1.0}, {"celsius": 550, "log10_per_second": {"r²SCAN+rVV10": 10.2, "HSE06-D3(BJ)": 10.1, "rev-vdW-DF2": 10.9, "RPBE": 11.8}, "spread_in_decades": 0.8}, {"celsius": 700, "log10_per_second": {"r²SCAN+rVV10": 10.7, "HSE06-D3(BJ)": 10.5, "rev-vdW-DF2": 11.2, "RPBE": 12.0}, "spread_in_decades": 0.7}]}]}, "states": {"about": "All of these are r²SCAN+rVV10's, unless a key names another method. An atom's number is its place in the cell, and a bonded neighbour is any atom within about 1.3 times the sum of the covalent radii, which at a saddle can be a mere contact. Energies count from the surface before the step, with any arriving gas far away. An imaginary wavenumber is from DFT's curvature along a direction that the optimiser's model gave, so its size is a lower limit. Stiff vibrations are the harmonic ones above 1300 cm⁻¹, of the atoms around the reacting bonds alone. A slab's gap and edges are those of the whole thin slab at its k-points, surface states and underside included, so they aren't the material's own. Those points omit Γ, so they can overstate even the slab's gap, and serve only to compare states. Where a molecule has no bound empty level, its LUMO is a state of its box. The dipole is the whole cell's, and is positive where its positive end is on top.", "in_order": [{"state": "the surface before the step", "is": "a minimum", "lengths_Å": {"In6–H125": 1.73}, "stiff_vibrations_per_cm": [1778], "bonded_neighbours_Å": {"In6": "H125 1.73, N17 2.18, N16 2.20, N20 2.20", "H125": "In6 1.73"}, "bader_charges_e": {"In6": 1.39, "H125": -0.34}, "gap_eV": {"r²SCAN+rVV10": 1.37, "HSE06-D3(BJ)": 1.99}, "band_edges_from_the_vacuum_eV": {"r²SCAN+rVV10": {"highest_filled": -6.63, "lowest_empty": -5.27}, "HSE06-D3(BJ)": {"highest_filled": -7.07, "lowest_empty": -5.08}}, "dipole_e_Å": 0.76}, {"state": "the arriving gas", "is": "a molecule of GaCH₃", "stiff_vibrations_per_cm": [1422, 1423, 2992, 3069, 3071], "bonded_neighbours_Å": {"Ga127": "C128 2.02"}, "bader_charges_e": {"Ga127": 0.51}, "homo_lumo_gap_eV": {"r²SCAN+rVV10": 3.1, "HSE06-D3(BJ)": 3.63}}, {"state": "the path's start", "is": "a minimum", "energy_eV": -2.6, "lengths_Å": {"Ga127–In6": 3.25, "Ga127–H125": 1.81, "In6–H125": 1.89}, "stiff_vibrations_per_cm": [1340, 1445, 1449, 3041, 3129, 3140], "bonded_neighbours_Å": {"In6": "H125 1.89, N16 2.14, N17 2.16, N20 2.16", "H125": "Ga127 1.81, In6 1.89", "Ga127": "H125 1.81, H126 1.81, C128 1.96, In1 2.64"}, "bader_charges_e": {"In6": 1.48, "H125": -0.44, "Ga127": 0.79, "sum over the atoms from the gas": 0.46}, "gap_eV": {"r²SCAN+rVV10": 1.13, "HSE06-D3(BJ)": 1.6}, "dipole_e_Å": 1.1, "other_bonds_since_the_reactants": "In1–Ga127 and H126–Ga127 formed"}, {"state": "the saddle", "is": "a saddle", "energy_eV": -1.64, "lengths_Å": {"Ga127–In6": 2.89, "Ga127–H125": 1.57, "In6–H125": 3.08}, "angles_deg": {"H125–In6–Ga127": 30, "In6–H125–Ga127": 68}, "imaginary_wavenumber_per_cm": 131, "stiff_vibrations_per_cm": [1443, 1454, 1864, 3032, 3122, 3128], "bonded_neighbours_Å": {"In6": "N16 2.16, N17 2.17, N20 2.19, Ga127 2.89", "H125": "Ga127 1.57", "Ga127": "H125 1.57, H126 1.78, C128 1.98, In6 2.89, In1 3.00"}, "bader_charges_e": {"In6": 1.27, "H125": -0.35, "Ga127": 0.7, "sum over the atoms from the gas": 0.37}, "gap_eV": {"r²SCAN+rVV10": 0.66, "HSE06-D3(BJ)": 0.98}, "dipole_e_Å": 1.03, "other_bonds_since_the_reactants": "In1–Ga127 and H126–Ga127 formed"}, {"state": "the path's end", "is": "a minimum", "energy_eV": -2.08, "lengths_Å": {"Ga127–In6": 2.66, "Ga127–H125": 1.55, "In6–H125": 3.76}, "stiff_vibrations_per_cm": [1442, 1473, 1967, 2953, 3026, 3065], "bonded_neighbours_Å": {"In6": "N20 2.21, N17 2.24, N16 2.24, Ga127 2.66", "H125": "Ga127 1.55", "Ga127": "H125 1.55, H126 1.83, C128 2.02, In6 2.66"}, "bader_charges_e": {"In6": 1.0, "H125": -0.35, "Ga127": 0.86, "sum over the atoms from the gas": 0.42}, "gap_eV": {"r²SCAN+rVV10": 0.84, "HSE06-D3(BJ)": 1.26}, "dipole_e_Å": 0.93, "other_bonds_since_the_reactants": "H126–Ga127 formed"}]}, "structures": {"about": "Positions in Å of the reacting groups and the atoms that hold them, with the vacuum along +z. The slab is periodic in its plane, so two bonded atoms may be printed a cell apart. The minima and saddles are r²SCAN+rVV10's.", "the path's start": "In1 4.07 0.03 17.40; In6 4.08 3.47 17.19; N16 5.15 1.75 16.50; N17 2.03 3.56 16.52; N20 5.11 5.27 16.60; H125 3.83 3.01 19.01; H126 1.61 1.72 19.01; Ga127 3.30 1.36 19.54; C128 3.24 1.48 21.49; H129 4.26 1.55 21.88; H130 2.67 2.35 21.81; H131 2.77 0.58 21.89", "the saddle": "In1 4.06 0.13 17.20; In6 4.04 3.38 17.27; N16 5.23 1.78 16.43; N17 2.01 3.57 16.53; N20 5.07 5.21 16.64; H125 3.14 3.22 20.20; H126 1.41 1.75 19.07; Ga127 3.14 1.81 19.51; C128 3.46 0.21 20.63; H129 4.53 0.14 20.83; H130 2.93 0.36 21.57; H131 3.12 -0.72 20.18", "the path's end": "In1 4.10 0.03 17.01; In6 4.03 3.50 17.49; N16 5.14 1.80 16.53; N17 2.03 3.59 16.50; N20 5.10 5.23 16.62; H125 2.77 2.93 20.98; H126 1.48 1.88 19.05; Ga127 3.17 2.24 19.66; C128 3.90 0.36 19.74; H129 4.94 0.26 19.40; H130 3.95 0.08 20.80; H131 3.26 -0.42 19.31"}, "run_times": ["relaxations with the learned potential PET-MAD and D3(BJ) (126 atoms): 32 s on 8 vCPUs (Intel Xeon).", "search for the step's paths with the learned potential PET-MAD and D3(BJ) (131 atoms): 1,755 s on 16 vCPUs (AMD EPYC).", "r²SCAN+rVV10 relaxation in our DFT code, with the learned potential PET-MAD choosing the steps, 4 runs (126 to 131 atoms): 102 to 378 s each on 16 vCPUs (AMD EPYC, Intel Xeon).", "r²SCAN+rVV10 single point in our DFT code, with a search for lower electronic states, 7 runs (126 to 131 atoms): 373 to 898 s each on 16 vCPUs (AMD EPYC, Intel Xeon, Intel Xeon 6975P-C).", "r²SCAN+rVV10 relaxation of a molecule in our DFT code, with the learned potential PET-MAD choosing the steps (5 atoms): 35 s on 8 vCPUs (AMD EPYC).", "r²SCAN+rVV10 single point of a molecule in our DFT code, with a search for lower electronic states (5 atoms): 47 s on 8 vCPUs (AMD EPYC).", "r²SCAN+rVV10 search for saddles and their ends in our DFT code, with the learned potential PET-MAD choosing the steps (131 atoms): 1,281 s on 16 vCPUs (AMD EPYC).", "rev-vdW-DF2 single point of a molecule in our DFT code, with a search for lower electronic states (5 atoms): 20 s on 8 vCPUs (AMD EPYC).", "RPBE single point of a molecule in our DFT code, with a search for lower electronic states (5 atoms): 14 s on 8 vCPUs (AMD EPYC).", "HSE06-D3(BJ) single point of a molecule in our DFT code, with a search for lower electronic states (5 atoms): 26 s on 8 vCPUs (AMD EPYC).", "rev-vdW-DF2 single point in our DFT code, with a search for lower electronic states (126 atoms): 189 s on 16 vCPUs (AMD EPYC).", "RPBE single point in our DFT code, with a search for lower electronic states (126 atoms): 146 s on 16 vCPUs (AMD EPYC).", "HSE06-D3(BJ) single point in our DFT code, with a search for lower electronic states (126 atoms): 2,280 s on 16 vCPUs (Intel Xeon).", "rev-vdW-DF2 single points on 3 structures in our DFT code, with a search for lower electronic states (131 atoms): 983 s on 16 vCPUs (AMD EPYC).", "RPBE single points on 3 structures in our DFT code, with a search for lower electronic states (131 atoms): 1,214 s on 16 vCPUs (AMD EPYC).", "HSE06-D3(BJ) single points on 3 structures in our DFT code, with a search for lower electronic states (131 atoms): 101 s on one H100.", "r²SCAN+rVV10 force constants by finite differences in our DFT code, 4 runs (126 to 131 atoms): 1,532 to 3,081 s each on 16 vCPUs (AMD EPYC, Intel Xeon).", "r²SCAN+rVV10 force constants by finite differences in our DFT code (5 atoms): 143 s on 8 vCPUs (AMD EPYC)."]}